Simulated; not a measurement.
{"formula": "GdAg3Br6", "space_group": "C2", "property": "Bader charges", "method": {"name": "r²SCAN+rVV10, with Bader's analysis of the density", "program": "our DFT code", "known_error": "In our tests on over 100 crystals, our DFT code's and VASP's mean charges of an element differed by 0.01 e in the median, and by about 0.3 e at most, in perchlorates, where our DFT code's match a calculation with all the electrons."}, "notes": ["A Bader charge is not an oxidation state: in a salt it's usually smaller, and in an alloy it also counts how the atoms share the space.", "Our own script averages the atoms' charges, and gives any maximum of the density on a bond between two like atoms of a non-metal or metalloid to those atoms.", "The remaining notes are on the crystal's structure and ground state.", "The gap of a halide in r²SCAN+rVV10 is typically 25 to 35% too narrow, by our tests.", "r²SCAN+rVV10 can choose the wrong magnetic order, or give one to a crystal that really has none."], "caution": "The crystal's structure or ground state is in some doubt; see the notes after the results.", "structure": {"cell": {"a": 7.015, "b": 12.089, "c": 6.99, "beta": 109.52}, "sites": [["Ag", "2a", 0, 0, 0], ["Ag", "2a", 0, 0.3425, 0], ["Ag", "2b", 0, 0.834, 0.5], ["Gd", "2a", 0, 0.6718, 0], ["Br", "4c", 0.248, 0.8361, 0.2562], ["Br", "4c", 0.248, 0.172, 0.2442], ["Br", "4c", 0.2482, 0.5079, 0.2527]], "relaxed_in": "r²SCAN+rVV10", "starting_structure": "a calculated one, made by putting other elements into a structure from the Materials Project or the Crystallography Open Database and relaxing it with the learned potential PET-OMat"}, "values": {"mean_charges_e": {"Ag": 0.52, "Gd": 2.01, "Br": -0.6}, "mean_basin_volumes_Å3": {"Ag": 19.7, "Gd": 16.9, "Br": 33.6}}, "ground_state": {"method": "r²SCAN+rVV10", "program": "our DFT code", "energy_above_hull_meV_per_atom": 24, "magnetic_order": "ferromagnetic", "kind_of_order_is_decided_in_this_method": false}, "notes_on_the_results": {"notes": ["The remaining notes are on the crystal's structure and ground state.", "The magnetic order is undecided, since the lowest states are too close to rank with confidence."]}, "run_times": {"this_property": ["Our DFT code, r²SCAN+rVV10 single point with Bader charges (10 atoms, 160 k-points, spin-polarised): 1.7 min on 16 vCPUs (Intel Xeon)."]}}